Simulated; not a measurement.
{"step": "SiClF3* → SiClF2* + F*", "face": "CoSi(100)", "about": "Part of a network of reactions for the thermal atomic layer deposition of CoSi on itself. The slab was cut from the crystal at rev-vdW-DF2's lattice (a = 4.419 Å), and is 7.5 Å thick, with its lowest 50% of atoms held and Co and Si outermost. In rev-vdW-DF2 it had the lowest surface energy, by only 1 to 3%, of 29 endings of 6 low-index faces that aren't polar, each in its smallest cell, at chemical potentials midway between those of the film's equilibria with its two neighbouring solids. In rev-vdW-DF2's tests of this slab with Cl, CO and an adatom, a finer k-mesh than the energies' moved an energy of adsorption by up to 0.008 eV (0.5%), a wider cell (where the site was the same) by 0.005 eV (0.3%), and more held layers by 0.01 eV (0.7%), where the percentages are of those energies' mean size. The clean slab has no moment in rev-vdW-DF2, but r²SCAN+rVV10 has a magnetic state that is 20 meV an atom lower, which isn't used.", "method": "Plane-wave PAW DFT in our DFT code. rev-vdW-DF2 made the structures and vibrations, from starts that learned potentials proposed, and r²SCAN+rVV10, optB88-vdW and RPBE are single points on those structures. optB88-vdW is close kin to rev-vdW-DF2, so their agreement shows little, and RPBE has no dispersion, so it binds large fragments too weakly. A star marks what is adsorbed. Each fragment is alone in its cell on a clean face, where a film that grows is crowded and rough. Energies are electronic, with no zero-point energy unless they say so. The slab is Co48Si48, with its lowest 48 atoms held, in a cell of 1.17 nm² by 25 Å, with a dipole correction. Its k-mesh is 2×2 shifted for structures and 3×3 for energies, which are extrapolated from a Gaussian smearing of 0.2 eV. Each energy had a search for lower electronic states. rev-vdW-DF2's also tested for a magnet, and the other methods have spin only where it found one. Wavenumbers are with the slab held still, so by the reduced mass the stretch of a bond to one of its atoms is too low, by up to about half where that atom is much the lighter. Reactants and products are each at their lowest found, and apart, from runs that aren't among those timed here. For a metal complex that any cycle doses, a whole silane, H2, O2, O3 and N2O, that is only among the forms in which it lands from the gas. Free molecules and solids were relaxed in rev-vdW-DF2 too, in cells and meshes of their own, and each method has one cutoff for them and the slab. Atoms count as bonded within 1.22 times the sum of their covalent radii plus 0.1 Å, and hollows of different stacking aren't told apart.", "search": "The learned potential PET-MAD began 18 scans and 40 guesses with the bonds half made, and refined the lowest, which it also tried at 24 other places. Another learned potential climbed from 32 copies of the lowest tops. DFT tried 3 of the lowest paths, and a lower one may exist. Moves between sites and conformers are taken to be faster than the step. One calculator jumped between all these structures, which is the likely cause of any warning on its trajectory's energy.", "known_errors": ["Against 15 barriers of small molecules on Ru, Rh, Ir and NiAl, derived from measurements (three are those of functionals that match molecular beams, one of them RPBE), the mean absolute error was 0.41 eV (46% of the mean size) in rev-vdW-DF2, 0.50 (55%) in r²SCAN+rVV10, 0.35 (39%) in optB88-vdW and 0.16 (18%) in RPBE. On average rev-vdW-DF2 put the 7 from the gas 0.56 eV (77%) too low, the 5 splittings on the surface 0.29 eV (31%) too low and the 3 recombinations 0.28 eV (22%) too high. In rev-vdW-DF2, 29 differences between them of over 0.2 eV (0.87 on average) were 58% off, and 86% had the right sign. So rev-vdW-DF2 missed our pass mark (0.2 eV and 25%, with differences under 50% off and 85% right in sign). RPBE met it. Trends between faces are barely tested. No measured case had a halogen, a precursor or a large ligand, or was on Mo or a silicide.", "A random 162 steps were searched again on PET-MAD alone, about three times as hard and from another seed. In rev-vdW-DF2 its top was over 0.1 eV lower (about 14% of a typical barrier) in 24, and that much higher in 11. Only 10 of the lower ones were converged saddles that lead to the products, and those were at most 0.5 eV lower.", "As a test of the program alone, VASP made r²SCAN+rVV10 single points on the same structures for 1099 steps of smaller fragments without spin. Its barriers differed from our DFT code's by a mean 0.004 eV (0.6% of their mean size), and by at most 0.03."], "outcome": "On the lowest proposed path DFT couldn't converge this step's saddle, so the barrier is only an estimate, which may be too high or too low. The top is no stationary point: DFT relaxed it with its reacting coordinates held where PET-MAD's path was highest, and with springs on any other bond within the adsorbate that was about to part. ", "reaction_energy_eV": {"rev-vdW-DF2": -0.68, "r²SCAN+rVV10": -0.63, "optB88-vdW": -0.66, "RPBE": -0.52, "range": "0.16 eV, 26% of their mean size (0.05 eV without RPBE)", "signs": "agree"}, "in_rev-vdW-DF2": {"apart": {"SiClF3*": "Cl to 1 Co", "F*": "F to 1 Si", "SiClF2*": "Si to 1 Co; Cl to 1 Co"}, "at_the_top": {"bonds_to_the_slab_Å": {"Si2–Co(s)": [2.22], "F3–Co(s)": [1.98], "Cl5–Co(s)": [2.36]}, "own_bonds_Å": {"F1–Si2": 1.6, "Si2–F4": 1.6, "Si2–Cl5": 2.26}, "bader_charge_e": -0.73, "bader_charges_e": {"F1": -0.84, "Si2": 2.3, "F3": -0.7, "F4": -0.84, "Cl5": -0.64}, "work_function_eV": {"clean": 4.79, "with_it": 5.57}, "d_band_centre_of_the_bonded_atoms_when_clean_eV": -1.05, "largest_move_of_a_slab_atom_Å": 0.25, "wavenumbers_cm-1": "206i 51 72 85 134 174 177 183 204 254 307 378 398 818 878", "structure_Å": "F1 0.00 0.00 3.04; Si2 0.75 -1.08 2.12; F3 2.37 0.59 1.63; F4 1.82 -1.78 3.09; Cl5 -0.85 -2.68 2.21; Co(s) 1.46 -0.35 0.15; Co(s) -1.54 -3.35 0.05"}}, "notes": ["SiClF3* is taken as it lands from the gas, with no full bond from its Si to the slab. A form with one may be much lower, and may be the one in which it lands on another face.", "In RPBE the reactant lies above the free molecule at this structure, so that method's rates here mean little."], "run_times": ["a search for a fragment's poses with the learned potential PET-MAD (101 atoms): 1,107 s on 16 vCPUs (Intel Xeon).", "a search for a step's saddles with the learned potential PET-MAD (101 atoms): 3,278 s on 16 vCPUs (Intel Xeon).", "rev-vdW-DF2 search for a saddle and its ends in our DFT code, with the learned potential PET-MAD choosing the steps (101 atoms): 5,912 s on 16 vCPUs (Intel Xeon).", "rev-vdW-DF2 relaxation of a slab in our DFT code (96 atoms): 26 s on 16 vCPUs (AMD EPYC).", "rev-vdW-DF2 single point on a slab in our DFT code, with a search for lower electronic states, 3 runs (96 to 101 atoms): 18 to 474 s each on 16 vCPUs (AMD EPYC).", "r²SCAN+rVV10 single point on a slab in our DFT code, with a search for lower electronic states, 2 runs (96 to 101 atoms): 173 to 237 s each on 16 vCPUs (AMD EPYC, Intel Xeon).", "optB88-vdW single point on a slab in our DFT code, with a search for lower electronic states, 2 runs (96 to 101 atoms): 42 to 46 s each on 16 vCPUs (AMD EPYC).", "RPBE single point on a slab in our DFT code, with a search for lower electronic states, 2 runs (96 to 101 atoms): 36 to 70 s each on 16 vCPUs (AMD EPYC, Intel Xeon).", "searches for saddles and their ends with a learned potential, and not DFT (101 atoms): 17 s on one shared H100.", "rev-vdW-DF2 force constants of an adsorbate by finite differences in our DFT code (101 atoms): 609 s on 16 vCPUs (Intel Xeon)."]}